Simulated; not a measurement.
{"formula": "C14H16CdN2O6S", "space_group": "C2/c", "property": "band gap under pressure", "method": {"name": "r²SCAN+rVV10, from cells of slightly less and more volume with the shape and atoms relaxed, at 0 K", "program": "dft", "known_error": "In our tests of r²SCAN on nine mostly stiff crystals without moments, the gap's dE/d ln V was on average 1.0 eV from the measured one and its dE/dP 7 meV per GPa, though a soft crystal's error per GPa can be many times that."}, "notes": ["Its molecules, chains or layers are only weakly bound to one another, so the modulus, and any slope per GPa, is rough.", "The remaining notes are on the crystal's structure and ground state.", "The gap in r²SCAN+rVV10 is typically 20 to 30% too narrow, by our tests."], "caution": "Some of these results are doubtful; see the notes after them.", "structure": {"cell": {"a": 15.131, "b": 14.7, "c": 6.91, "beta": 111.23}, "sites": [["N", "8f", 0.0925, 0.1652, 0.2535], ["H", "8f", 0.0802, 0.1466, 0.7463], ["H", "8f", 0.0991, 0.4178, 0.1344], ["H", "8f", 0.0893, 0.4708, 0.3219], ["H", "8f", 0.1919, 0.2844, 0.0842], ["H", "8f", 0.1992, 0.2555, 0.7309], ["H", "8f", 0.2161, 0.3027, 0.3485], ["H", "8f", 0.2002, 0.4126, 0.7534], ["H", "8f", 0.2221, 0.0613, 0.7514], ["Cd", "4e", 0, 0.2931, 0.25], ["C", "8f", 0.0447, 0.0828, 0.7491], ["C", "8f", 0.0479, 0.0851, 0.2512], ["C", "8f", 0.0926, 0.0006, 0.25], ["C", "8f", 0.1798, 0.1653, 0.2484], ["C", "8f", 0.1855, 0.0023, 0.2511], ["C", "8f", 0.2255, 0.2541, 0.2385], ["C", "8f", 0.2288, 0.0839, 0.2493], ["O", "8f", 0.0326, 0.3007, 0.6133], ["O", "8f", 0.0794, 0.4173, 0.8802], ["O", "8f", 0.1046, 0.4105, 0.2805], ["S", "4e", 0, 0.6418, 0.25]], "relaxed_in": "r²SCAN+rVV10", "starting_structure": "a measured one from the Crystallography Open Database"}, "values": {"gap_slope_with_pressure_meV_per_GPa": -26.7, "gap_slope_with_log_volume_eV": 0.55, "least_direct_gap_slope_with_log_volume_eV": 0.55, "hydrostatic_bulk_modulus_GPa": 20.6}, "ground_state": {"method": "r²SCAN+rVV10", "program": "dft", "energy_above_hull_meV_per_atom": 149, "band_gap_eV": 2.83, "magnetic_order": "none"}, "notes_on_the_results": {"notes": ["With 2% less and more volume (steps of 0.02 in ln V), and the shape and atoms relaxed, the pressure changes by +0.46 and −0.37 GPa, which is a bulk modulus of 20.6 GPa. Each 1% of volume changes a by 0.30%, b by 0.19% and c by 0.15%, and the angles too.", "The r²SCAN+rVV10 gap changes by −9 meV when squeezed and by +13 meV when stretched, so dE/d ln V is 0.55 eV and dE/dP is −26.7 meV per GPa.", "The gap stays direct, so the least direct gap has nearly the same slope.", "A slope of under 1 eV in the volume is within the method's error, so even its sign is unsure."]}, "run_times": {"this_property": ["r²SCAN+rVV10 relaxation in a fixed cell, 9 runs (80 atoms, 75 k-points): from 24 s (1 step) to 3.1 min (11 steps) on 16 vCPUs, summing to 11 min.", "r²SCAN+rVV10 single point with band energies, 3 runs (80 atoms, 18 k-points): from 15 s (bands at 40 k-points) to 28 s (bands at 12 k-points) on 16 vCPUs, summing to 59 s.", "Together these used 3.2 vCPU-hours."]}}